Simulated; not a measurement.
{"step": "Si–H + H on an anion → bare Si + H₂, in a cell of charge +1", "site": "a dangling bond on Si, backed by two C and one N", "place": "0.6 Å into the 4H-SiC from interface 2, 4H-SiC(11-20) under nitrided SiO₂", "stack": "nitrided SiO₂ on 4H-SiC(11-20)", "series": ["H that takes the H off one passivated site (at H164, a dangling bond on Si, backed by two C and one N) in a stack of nitrided SiO₂ on 4H-SiC(11-20), by that H", "the step X–H + H on an anion → bare X + H₂, in a cell of charge +1 (X is the site's own atom), at the dangling bonds in a stack of nitrided SiO₂ on 4H-SiC(11-20)"], "model": "The clean cell has 251 atoms and is 10.7 × 10.1 Å in the plane. It repeats 15 Å of 4H-SiC and 12 Å of amorphous SiO₂, with no vacuum. In the plane the 4H-SiC has r²SCAN's lattice constant (a = 3.078 Å). The film is one small, fully bonded network of about 2.3 g/cm³, which stands in for the glass. Each face has seven Si–O and one C–Si bonds to the film, with six threefold N atoms in place of C. The cell is one of 48 networks that were annealed by switching bonds under a model of springs, with four H atoms on chosen sorts of site. The learned potential PET-MAD relaxed the lowest, and r²SCAN chose among eight for a low energy, a clean gap, a small field in the channel and a usual density. The cell was aged until 47 anneals and pushes with PET-MAD proposed nothing that r²SCAN put 0.01 eV lower. r²SCAN then relaxed its atoms and its period. A real interface has many local structures, and this is only one.", "method": "Plane-wave PAW DFT in our DFT code, with waves that fade out about a cutoff of 510 eV and end at 561, the one k-point (¼, ¼, ¼) and 0.01 eV of Gaussian smearing. A model of springs sketched routes for this step, with its possible partners and the sides from which they meet. A learned potential followed those, and proposed 4 routes. The meta-GGA r²SCAN took a single point at each one's top, and relaxed the ends of each, with all atoms free in a fixed lattice. It ran a climbing-image nudged elastic band of five inner images on 3 of them, and the one with about the lowest top is given, with a preference for the named bonds and for low ends. The screened hybrid HSE06 then relaxed that route's ends and band again. The values in the double range-separated hybrid HISS are single points on HSE06's structures. A charge's periodic images are removed by this study's own solution of Komsa and Pasquarello's model for layered dielectrics. A band edge is the bulk's in the same functional, lined up by the potential in its layer. Every functional's start, top and end were solved with a search for lower electronic states. This is one step at one site of one model, and another mechanism can be lower. The energies have no vibrations, tunnelling or temperature.", "known_errors": "Against 10 measured activation energies of H₂'s reaction with dangling bonds and of the H's loss, with zero-point terms, HSE06 was 0.35 eV off on average (16% of their size). That missed our marks, but beat predicting no change between like cases. The others' mean misses were: HISS 0.36 eV (17%), r²SCAN 0.39 eV (18%). At the Si and Ge of a channel, its barriers counted from H₂ in the gas were on average 0.33 eV too low (21%), and its energies to free an H atom 0.48 eV too high (18%). Some of the measured barriers count from H₂ dissolved in the oxide, which could move that first error by 0.1 eV (6%) either way. Those are all in Si, SiGe, SiC or SiO₂, and no other material's, passivant's or step's energy was checked. In 162 cases drawn at random, a wider search from another seed found a top over 0.1 eV lower in r²SCAN for 11, by up to 1.05 eV (65% of its barrier). In 124 cases, VASP's r²SCAN barrier on the same structures differed by 0.01 eV on average (0.9%). A site alone was relaxed once from the clean stack's structure, with no search for lower forms. ", "notes": ["In r²SCAN another route's start, with the reactants placed otherwise, lies 1.39 eV under this one's, so the barrier from there is that much higher."], "conventions": "The reaction energy is the end's less the start's. Each is this route's own local minimum, with the reactants or the products side by side, and their lowest form can lie well under it. Atoms keep their numbers in the clean stack, but for added ones and the site's own H, which follow those, and z runs across the layers. Each near atom is given in one periodic image, so a bond may cross the cell's edge. An IAO charge is an atom's charge in our DFT code's intrinsic atomic orbitals. This thin cell's gap is wider than the bulk's, so it can hold a carrier on atoms that it would leave in a thick layer.", "bonds_in_HSE06": {"broken": ["Si1–H252", "O229–H253"], "formed": ["H252–H253"]}, "barrier_eV": {"HSE06": 0.64, "HISS": 0.79, "r²SCAN": 0.5}, "reverse_barrier_eV": {"HSE06": 0.36, "HISS": 0.46, "r²SCAN": 0.31}, "reaction_energy_eV": {"HSE06": 0.28, "HISS": 0.33, "r²SCAN": 0.19}, "eV over the neutral dangling bond alone, H₂ in the gas and a hole at the valence edge of 4H-SiC": {"start": {"HSE06": -1.86, "HISS": -2.21, "r²SCAN": -1.32}, "top": {"HSE06": -1.22, "HISS": -1.42, "r²SCAN": -0.82}, "end": {"HSE06": -1.58, "HISS": -1.88, "r²SCAN": -1.14}}, "agreement_of_the_functionals": {"spread_of_the_barrier": "0.29 eV, or 45% of HSE06's barrier", "all_give_the_reaction_energy_one_sign": true}, "paths": {"HSE06": {"distance_along_it_angstrom": [0.0, 0.69, 0.89, 1.3, 1.76, 2.47, 2.55], "uncorrected_energy_eV": [0.0, 0.06, 0.16, 0.65, 0.47, 0.33, 0.33], "lengths_angstrom": {"Si1–H252": [1.49, 1.51, 1.52, 1.71, 1.87, 1.96, 1.97], "O229–H253": [0.97, 0.99, 1.02, 1.4, 1.85, 2.37, 2.39], "H252–H253": [2.02, 1.6, 1.41, 0.93, 0.79, 0.77, 0.77]}}, "r²SCAN": {"distance_along_it_angstrom": [0.0, 0.39, 0.79, 1.18, 1.65, 2.36, 2.38], "uncorrected_energy_eV": [0.0, 0.01, 0.14, 0.51, 0.36, 0.23, 0.23], "lengths_angstrom": {"Si1–H252": [1.5, 1.5, 1.53, 1.7, 1.86, 1.98, 1.98], "O229–H253": [0.98, 0.99, 1.03, 1.4, 1.84, 2.36, 2.36], "H252–H253": [1.95, 1.74, 1.39, 0.93, 0.79, 0.77, 0.77]}}}, "hydrogen's_vibrations_in_r²SCAN": {"moving_atoms_with_all_others_held": ["H252", "H253"], "harmonic_modes_per_cm": {"start": [387, 794, 829, 1172, 2112, 3418], "top": ["354i", 671, 879, 1192, 1375, 1939], "end": [259, 385, 415, 619, 806, 3976]}, "zero_point_energy_to_add_eV": {"barrier": {"H": -0.165, "D": -0.117}, "reverse_barrier": {"H": -0.025, "D": -0.018}, "reaction_energy": {"H": -0.14, "D": -0.099}}}, "rates": {"about": "Estimates as (kT/h) exp(−barrier/kT), with any zero-point term above, and with no entropy or tunnelling. They are for atoms that already lie as at that end, so the supply of a reactant isn't in them. A barrier under 0.15 eV has none, nor has a path with no top between its ends, or an end that is held or that lies over a dip. The isotope ratio is from the harmonic partition functions of the modes above. An error of 0.1 eV is a factor of 18 at 125 °C, and of 6 at 400 °C.", "forward at 125 °C": {"log10_per_second": {"HSE06": 6.9, "HISS": 5.0, "r²SCAN": 8.7}, "spread_in_decades": 3.7, "rate_over_that_with_D_for_every_moving_H": 4.7}, "forward at 400 °C": {"log10_per_second": {"HSE06": 9.6, "HISS": 8.5, "r²SCAN": 10.6}, "spread_in_decades": 2.1, "rate_over_that_with_D_for_every_moving_H": 2.7}, "reverse at 125 °C": {"log10_per_second": {"HSE06": 8.7, "HISS": 7.4, "r²SCAN": 9.3}, "spread_in_decades": 1.9, "rate_over_that_with_D_for_every_moving_H": 2.1}, "reverse at 400 °C": {"log10_per_second": {"HSE06": 10.6, "HISS": 9.9, "r²SCAN": 11.0}, "spread_in_decades": 1.1, "rate_over_that_with_D_for_every_moving_H": 2.0}}, "electrons_in_HSE06": {"gap of 4H-SiC, eV": 3.13, "start": {"iao_charges": {"H252": -0.16, "H253": 0.45, "Si1": 1.03, "O229": -0.74}}, "top": {"iao_charges": {"H252": -0.14, "H253": 0.28, "Si1": 1.19, "O229": -0.84}, "localised orbitals over the valence edge of 4H-SiC": [{"eV": 2.98, "spin": "both", "filling": 0.0, "largest_shares": {"Si1": 0.22, "H253": 0.13, "H252": 0.11, "C20": 0.06}}]}, "end": {"iao_charges": {"H252": 0.08, "H253": 0.1, "Si1": 1.24, "O229": -0.93}, "localised orbitals over the valence edge of 4H-SiC": [{"eV": 2.92, "spin": "both", "filling": 0.0, "largest_shares": {"Si1": 0.23, "Si21": 0.06, "Si33": 0.06, "H252": 0.05}}]}}, "ends_in_HSE06": {"start": [{"atom": "H252", "bonds_angstrom": {"Si1": 1.491}}, {"atom": "H253", "bonds_angstrom": {"O229": 0.974}}, {"atom": "Si1", "bonds_angstrom": {"H252": 1.491, "N2": 1.77, "C20": 1.885, "C8": 1.921}, "bond_angles_degrees": [104.3, 107.5, 108.6, 109.3, 110.9, 116.2]}, {"atom": "O229", "bonds_angstrom": {"H253": 0.974, "Si177": 1.72, "Si178": 1.752}, "bond_angles_degrees": [110.4, 115.4, 132.3]}], "end": [{"atom": "H252", "bonds_angstrom": {"H253": 0.774}}, {"atom": "H253", "bonds_angstrom": {"H252": 0.774}}, {"atom": "Si1", "bonds_angstrom": {"N2": 1.713, "C20": 1.827, "C8": 1.852}, "bond_angles_degrees": [112.1, 115.5, 121.7]}, {"atom": "O229", "bonds_angstrom": {"Si177": 1.607, "Si178": 1.621}, "bond_angles_degrees": [132.6]}]}, "near_atoms_in_HSE06_angstrom": {"start": {"H253": [0.23, 0.67, -0.57], "H252": [-0.22, -0.49, 1.03], "O229": [0.51, 0.41, -1.47], "Si177": [1.7, -0.84, -1.54], "Si1": [0.48, -0.22, 2.31], "O245": [0.93, -2.09, -0.92], "Si178": [-0.59, 1.05, -2.67], "O210": [-1.79, 1.97, 0.84], "N2": [0.4, 1.54, 2.49], "O239": [-1.14, 2.18, -1.69], "O193": [2.9, -0.39, -0.63], "C8": [2.24, -0.98, 2.21], "Si168": [-2.28, 2.52, -0.6], "O219": [-1.69, -0.03, -3.1], "Si11": [-1.19, 2.28, 2.34], "O207": [-2.19, -2.82, 1.04], "O240": [1.88, -0.94, -3.12], "C20": [-0.44, -0.98, 3.76], "O249": [0.38, 1.54, -3.83], "N16": [-3.29, -0.95, 2.55], "Si29": [-2.23, -0.33, 3.82], "Si17": [1.34, 2.17, 3.85], "Si21": [3.11, -0.36, 3.86], "Si33": [0.44, -0.35, 5.36]}, "top, those over 0.1 Å from the start": {"H253": [0.0, 0.0, 0.0], "H252": [-0.22, -0.34, 0.83], "O229": [0.4, 0.24, -1.32], "O245": [1.03, -2.17, -0.9], "Si178": [-0.54, 0.97, -2.51], "O249": [0.4, 1.51, -3.7]}, "end, those over 0.1 Å from the start": {"H253": [-0.31, -0.22, 0.69], "H252": [-0.62, -0.83, 1.07], "Si177": [1.63, -0.77, -1.56], "Si1": [0.58, -0.18, 2.49], "Si178": [-0.51, 1.0, -2.58]}}, "other_routes_in_r²SCAN": ["Its top lies 0.00 eV over the given one's.", "Its top lies 0.08 eV over the given one's."], "run_times": ["r²SCAN relaxation in our DFT code (251 atoms): 35 s on 16 vCPUs (AMD EPYC).", "r²SCAN single point with a search for lower states in our DFT code, 5 runs (250 to 252 atoms): 76 to 390 s each on 16 vCPUs (AMD EPYC, Intel Xeon, Intel Xeon 6975P-C, Intel Xeon Platinum 8488C).", "sketches of the reaction's routes from a model of springs: 2 s on 2 vCPUs (AMD EPYC).", "searches for saddles and their ends with a learned potential, and not DFT (252 atoms): 24 s on one shared H100.", "r²SCAN single point in our DFT code, 4 runs (252 atoms): 24 to 78 s each on 16 vCPUs (AMD EPYC, Intel Xeon).", "r²SCAN relaxation of a reaction's end in our DFT code, 9 runs (250 to 252 atoms): 50 to 171 s each on 16 vCPUs (AMD EPYC, Intel Xeon).", "r²SCAN elastic band in our DFT code, 3 runs (252 atoms): 955 to 1,682 s each on 16 vCPUs (Intel Xeon, Intel Xeon Platinum 8488C).", "HSE06 relaxation in our DFT code (251 atoms): 246 s on 16 vCPUs (AMD EPYC).", "HSE06 single point with a search for lower states in our DFT code, 2 runs (250 to 251 atoms): 24 to 25 s each on one H200.", "HSE06 relaxation of a reaction's end in our DFT code, 2 runs (252 atoms): 294 to 355 s each on 16 vCPUs (AMD EPYC 9755, Intel Xeon 6975P-C).", "HSE06 elastic band in our DFT code (252 atoms): 6,754 s on 16 vCPUs (Intel Xeon).", "HSE06 single point with a search for lower states in our DFT code, 3 runs (252 atoms): 738 to 864 s each on 16 vCPUs (AMD EPYC).", "HSE06 relaxation of a reaction's end in our DFT code (250 atoms): 14 s on one H200.", "HISS single point with a search for lower states in our DFT code, 3 runs (252 atoms): 1,002 to 2,327 s each on 16 vCPUs (AMD EPYC, Intel Xeon).", "HISS single point with a search for lower states in our DFT code, 2 runs (250 to 251 atoms): 45 to 59 s each on one H200.", "r²SCAN displacements of hydrogen in our DFT code, 3 runs (252 atoms): 315 to 435 s each on 16 vCPUs (AMD EPYC 9755, Intel Xeon, Intel Xeon 6975P-C)."]}